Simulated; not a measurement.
{"formula": "Bi3SbO7", "space_group": "C222_1", "property": "effective masses", "method": {"name": "r²SCAN without spin–orbit coupling or phonons, as the bare bands' conductivity masses, averaged over each edge's carriers at 300 K", "program": "The DFT code and BoltzTraP2 26.3.1", "known_error": "Without spin–orbit coupling, masses in compounds of Tl, Pb, Bi, Po or At can be far off, and in our tests on two lead chalcogenides were about four times the measured ones or more."}, "notes": ["A carrier's mass is the harmonic mean over directions.", "The distance to the next band is the least at one k-point, among the states within 0.1 eV of the edge.", "Spin–orbit coupling on its heavy atoms can change the masses markedly.", "Coordinates of k are in the reciprocal axes of the conventional cell.", "The remaining notes are on the crystal's structure and ground state.", "With spin–orbit coupling a gap in r²SCAN is usually too narrow, so it needn't be nearer the real one than the gap without."], "caution": "The crystal's structure or ground state is in some doubt; see the notes after the results.", "values": {"electron_mass_mₑ": 0.57, "electron_masses_by_direction_mₑ": {"along c": 0.34, "along b": 0.68, "along a": 1.2}, "electron_density_of_states_mass_mₑ": 0.61, "effective_density_of_conduction_states_at_300_K_per_cm3": 1.2e+19, "conduction_bottom_at": "zone-boundary point k = (0, 1, 0)", "distance_to_the_next_conduction_band_eV": 0.27, "hole_mass_mₑ": 2.2, "hole_masses_by_direction_mₑ": {"along a": 1.2, "along b": 2.3, "along c": 7.4}, "hole_density_of_states_mass_mₑ": 3.9, "effective_density_of_valence_states_at_300_K_per_cm3": 1.9e+20, "valence_top_at": "near k = (0, 0.22, 0)", "distance_to_the_next_valence_band_eV": 0.0}, "structure": {"cell": {"a": 7.796, "b": 10.951, "c": 7.624}, "sites": [["Bi", "4a", 0.0374, 0, 0], ["Bi", "8c", 0.2387, 0.2566, 0.755], ["Sb", "4a", 0.5005, 0, 0], ["O", "4b", 0, 0.1321, 0.25], ["O", "4b", 0, 0.5565, 0.25], ["O", "4b", 0, 0.8639, 0.25], ["O", "8c", 0.1698, 0.371, 0.0418], ["O", "8c", 0.199, 0.3847, 0.4636]], "relaxed_in": "r²SCAN", "starting_structure": "a calculated one from the Alexandria database"}, "ground_state": {"method": "r²SCAN", "program": "dft", "energy_above_hull_meV_per_atom": 34, "magnetic_order": "none"}, "notes_on_the_results": {"notes": ["The remaining notes are on the crystal's structure and ground state.", "The crystal lies 34 meV per atom above another structure of this formula, a measured one (COD 9009778) in space group P-1.", "Without spin–orbit coupling, a wide gap in r²SCAN of an oxide of Bi is typically within about 10% of the measured edge of absorption."]}, "run_times": {"this_property": ["r²SCAN single point with band energies, 6 runs (22 atoms, 36 k-points): from 13 s (bands at 39 k-points) to 54 s (bands at 320 k-points) on 16 vCPUs (AMD EPYC), summing to 4.0 min.", "r²SCAN single point with band energies (22 atoms, 36 k-points, bands at 1 k-point): 20 s on 4 vCPUs (AMD EPYC).", "BoltzTraP2, band interpolation and Boltzmann transport (22 atoms, 5 bands, 515 irreducible k-points): 18 s on 4 vCPUs (AMD EPYC).", "Together these used 66 vCPU-minutes."]}}